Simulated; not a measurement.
{"formula": "V4NiGa", "space_group": "Cmmm", "property": "relaxed structure and formation energy", "method": {"name": "r²SCAN", "program": "dft", "known_error": "On alloys and other crystals with few anions or none in our tests, it missed measured formation enthalpies by 0.05 eV per atom and volumes by 1.5% on average. Its competing phases and elements may have used one too. Put on one zero, their energies agreed within 0.13 meV per atom in nine of ten, but about one magnetic run in fifty ended in another state."}, "notes": ["A learned potential took the relaxation's first steps, and DFT finished it. No distortion of lower symmetry was looked for, except any that an order of spins or orbitals brings, so the crystal may be unstable against one.", "The hull is built from a list of measured and predicted phases of these elements, in the same method. Most of those were relaxed by a learned potential and then loosely by DFT, which in a few left the potential's cell as it was.", "In our tests the cohesive energies of 22 transition metals missed by 0.4 eV per atom on average, and a compound carries its elements' errors in proportion.", "The states at the Fermi level are averaged over about 0.1 eV.", "A label such as V1 counts that element's sites, in the structure's order.", "The formation energy is relative to bcc V, ferromagnetic fcc Ni and α-Ga.", "Our list of phases has no other structure of this formula, so none was compared."], "values": {"formation_energy_eV_per_atom": -0.244, "energy_above_hull_meV_per_atom": 10, "cohesive_energy_eV_per_atom": 4.61, "band_gap_eV": 0.0, "states_at_fermi_level_per_eV_per_atom": 0.62, "unenhanced_sommerfeld_coefficient_mJ_per_K2_per_mol_of_atoms": 1.46, "density_g_per_cm3": 7.19, "volume_Å3_per_atom": 12.79, "magnetic_order": "none", "dimensions_of_bonding": 3, "is_polar": false, "nearest_neighbours_Å": {"Ni–Ga": 2.51, "V–V": 2.51}, "neighbours": {"V1": "10 V (8 at 2.51 to 2.79 and 2 at 3.14 Å), 2 Ga at 2.65 Å and 2 Ni at 2.90 Å", "V2": "10 V (6 at 2.51 to 2.60 and 4 at 2.91 to 3.14 Å), 2 Ni at 2.58 Å and 2 Ga at 2.83 Å", "Ni": "4 Ga at 2.51 Å and 8 V (4 at 2.58 and 4 at 2.90 Å)", "Ga": "4 Ni at 2.51 Å and 8 V (4 at 2.65 and 4 at 2.83 Å)"}, "shortest_distances_of_other_pairs_Å": {"Ni–Ni": 3.14, "Ga–Ga": 3.14}, "lowest_mixture_of_other_formulas": [{"formula": "V3Ga", "space_group": "Fm-3m", "share_of_atoms": 0.667, "formation_energy_eV_per_atom": -0.278, "structure_is_from": "our own calculations"}, {"formula": "V3Ni2", "space_group": "P2/m", "share_of_atoms": 0.208, "formation_energy_eV_per_atom": -0.192, "structure_is_from": "the Materials Project"}, {"formula": "VNi2", "space_group": "Immm", "share_of_atoms": 0.125, "formation_energy_eV_per_atom": -0.226, "structure_is_from": "the Materials Project"}], "energy_above_that_mixture_meV_per_atom": 10}, "structure": {"cell": {"a": 3.917, "b": 12.491, "c": 3.137}, "sites": [["V", "4i", 0, 0.3293, 0], ["V", "4j", 0, 0.1636, 0.5], ["Ni", "2a", 0, 0, 0], ["Ga", "2c", 0.5, 0, 0.5]], "relaxed_in": "r²SCAN", "before_relaxation": {"source": "a guess, made by putting other elements into another crystal's structure, and relaxing or resizing it with learned potentials", "space_group": "Cmmm", "cell": {"a": 3.938, "b": 12.523, "c": 3.111}, "sites": [["V", "4i", 0, 0.3296, 0], ["V", "4j", 0, 0.1637, 0.5], ["Ni", "2a", 0, 0, 0], ["Ga", "2c", 0.5, 0, 0.5]]}}, "notes_on_the_results": {"notes": ["The relaxed crystal is itself among the listed phases, one built by analogy with a form of NiPt₄Ga.", "No lower state came from starting with parallel or opposed spins."]}, "run_times": {"relaxation_and_ground_state": ["The learned potential PET-OMat, first guess at the structure, which DFT may not use (6 atoms): 9 s on 4 vCPUs (AMD EPYC).", "r²SCAN single point, 11 runs: from 9 s (6 atoms, 384 k-points, light settings) to 53 s (12 atoms, 192 k-points, spin-polarised, light settings) on 4 vCPUs (AMD EPYC), summing to 4.1 min.", "r²SCAN relaxation (6 atoms, 480 k-points, 6 steps): 23 s on 4 vCPUs (AMD EPYC).", "r²SCAN single point with band energies (6 atoms, 560 k-points, bands at 432 k-points): 8 s on 16 vCPUs (AMD EPYC).", "Together these used 21 vCPU-minutes."]}}